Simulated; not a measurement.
{"title": "Selective deposition: MoCl₅ [molybdenum pentachloride] on a layer of the inhibitor Si(nPr)Cl₃ [trichloro(propyl)silane] on amorphous Al₂O₃ with 7.2 OH per nm²", "layer": {"each_molecule_binds_by": "Si(nPr)Cl₃ + H* → SiC₃H₇Cl₂* + HCl", "molecules_in_the_full_cell": 3, "molecules_per_nm2": 2.7, "note": "The layer is taken as given here, whether or not it would form and last at a process's temperature."}, "notation": "A star marks what is bound to the surface, and an inhibitor's group is written as its formula in square brackets.", "series": [{"series": "Selective deposition: MoCl₅ [molybdenum pentachloride] on a layer of Si(nPr)Cl₃ [trichloro(propyl)silane] on each surface", "what_changes": "the surface"}, {"series": "Selective deposition: each precursor on a layer of Si(nPr)Cl₃ [trichloro(propyl)silane] on amorphous Al₂O₃ with 7.2 OH per nm²", "what_changes": "the precursor"}, {"series": "Selective deposition: MoCl₅ [molybdenum pentachloride] on a layer of each inhibitor on amorphous Al₂O₃ with 7.2 OH per nm²", "what_changes": "the inhibitor"}], "method": {"slab": "The slab was cut from a glass that the learned potential PET-MAD-S 1.6 quenched from the melt, and that r²SCAN+rVV10 relaxed to zero stress. Its lower part is held, and carries three split water molecules. That potential placed the water, and annealed the slab, and r²SCAN+rVV10 then chose among several forms. Learned potentials proposed the layer's packing. For this record DFT relaxed all but the 52 held atoms of the slab's 147 (Al₃₆Si₃C₉H₃₂O₆₁Cl₆), in a periodic cell of 10.36 by 10.70 Å at 90° (1.11 nm²) that is 30 Å high. Those atoms and that height are the full layer's.", "dft": "Plane-wave PAW DFT, with a cutoff of 540 eV (around which the plane waves fade out), the Γ point alone, Gaussian smearing of 0.01 eV and a dipole correction. Each gas is one molecule in a box, at the same cutoff. Structures were converged on r²SCAN+rVV10's own forces, to 0.05 eV/Å, or at worst 0.1, unless a doubt says otherwise, by our optimiser, in which a learned potential only chooses the next point. Each energy is then a single point with a search for lower electronic states, magnetic ones included. The values in HSE06-D3(BJ), optB88-vdW and rev-vdW-DF2 are such single points on r²SCAN+rVV10's structures, and not those methods' own minima or saddles.", "search": "The structures were proposed by the potential PET-MAD (PET-MAD-S 1.6, learned from r²SCAN without spin), with D3(BJ) added. For binding, the whole precursor was dropped on the layer from up to 32 starts, and the lowest were briefly annealed with the layer. A reaction's own start counts as bound too, unless the potential's way in to it has a hump that would hinder it. A lower start behind such a hump is noted, or listed as a reaction if it binds by over 1.8 eV. Each search's energies count from the lowest, in DFT, of a few forms of the layer alone, among them any lower one that it had itself made. These reactions were searched, unless a note says otherwise: up to three sorts with the face itself, at the roomiest places that the layer leaves, and the likeliest of a few sorts of attack on the inhibitor. For each, the precursor was lowered into the layer from up to 32 starts, held with its bonds half made, and annealed. The lowest structures were climbed to saddles, or scanned along those bonds. Where the top was low, the precursor was also drawn back out by stages, to look for a higher point on its way in. DFT then converged the best path's top and its products, but didn't follow the path between them. A saddle has a negative curvature in DFT along the reacting bonds, and may have soft unstable motions besides. Where none was reached, the top is a structure that springs held, without the springs' energy, which can lie above or below the true saddle. Where the way in has a top too, the values are for the one whose free energy at 500 K is estimated to be higher, and each rate takes whichever is higher by its own method and temperature. A second learned potential also annealed some of the best structures, and its structure is used where DFT found that clearly lower. A lower pose or path, or another reaction altogether, may exist.", "states": "All of these are r²SCAN+rVV10's, unless a key names another method. An atom's number is its place in the cell, and a bonded neighbour is any atom within about 1.3 times the sum of the covalent radii, which at a saddle can be a mere contact. Energies count from the surface before the step, with any arriving gas far away. Atoms' moments are Hirshfeld's. A slab's gap and edges are those of the whole thin slab at its k-points, surface states and underside included, so they aren't the material's own. The dipole is the whole cell's, and is positive where its positive end is on top. The room above a site is the mean distance to the inhibitors' nearest heavy atom from points 1.5, 3 and 4.5 Å above it, each counted up to 6 Å. Positions are those of the precursor and the atoms that hold it, with the vacuum along +z.", "rates": "Rates are by transition-state theory, from each named method's energies on r²SCAN+rVV10's structures, with a value for each temperature. The spread is the range of the methods' logarithms. rev-vdW-DF2 and optB88-vdW are close kin, so their agreement shows little. Gases are ideal, with their translation, rigid rotation, symmetry number and spin. Calculated vibrations are r²SCAN+rVV10's harmonic ones, of the whole molecule and of the surface's light atoms that it engages. A small imaginary one counts as real, and any under 50 cm⁻¹ is raised to that. Vibrations from the clean face are r²SCAN+rVV10's harmonic ones for the same sort of state without the inhibitor, so they leave out any entropy that crowding takes. Estimated vibrations come from a rule of ours, which turns a gas's rigid motions into soft vibrations and is fitted to calculated ones, so their prefactors are only typical ones. On 919 calculated states, most of them outside that fit, it misses the free energy's thermal part by 12% on average (about 13-fold in a rate at 280 °C), and by far more with bulky ligands, so it's shifted to match a like calculated state where there is one. Every site is taken to cover 0.2 nm², to match the calculated one, to ignore its neighbours and to trap each molecule that strikes it while it's empty. Desorption follows from that by detailed balance. “At once” marks a constant over kT/h, about 10¹³ s⁻¹, where this theory fails and no spread is given. A reaction's rate is how fast an unreacted site is converted for good, if that were its only reaction. A product can fall back until its by-product leaves, or until a further step uses it up, which is assumed to take a second. Only the time that a site spends unreacted is counted, so a rate can exceed that step's. The rate includes the wait for a molecule, so it can't exceed the collisions, and methods that all reach that limit may still differ on the barrier. Tunnelling, other conformers and a weakly bound molecule's free gliding are left out, so the spread isn't the whole error. These are single steps on an ideal face, and not rates of growth."}, "known_errors": ["This method's transition states missed our check against measurements: r²SCAN+rVV10 put 18 of 19, mostly of small molecules on silicon and metals, lower against the gas than experiments do, and was off by 0.38 eV on average (76% of their mean size, or 3.7 decades in a rate at 250 °C), and rev-vdW-DF2 by 0.30 eV (59%). A second check judged r²SCAN+rVV10's mean errors by pass marks that we fixed beforehand. Its measurements are mostly of small molecules, and its desorptions mostly of weakly bound ones, near 200 K. The 55 free-energy barriers to desorption from metals were 22% off, mostly too high, which passes, but is no better than guessing one value for all (rev-vdW-DF2 was 30% off, mostly too low, and misses). Without Au and Ag r²SCAN+rVV10's error is 32%, which would miss. The 31 on bare oxides and graphite were 18% off, which passes (rev-vdW-DF2 was 29% off, and misses). The 20 prefactors of desorption were 1.5 decades off, mostly too high, which only just passes, but is no better than guessing one value for all. The 16 free-energy barriers to a first reaction on metals were 26% off, mostly too low, which misses (rev-vdW-DF2 was 26% off, mostly too low, and misses). The 14 free-energy barriers to a layer's decomposition on metals were 51% off, mostly too high, which misses, and is no better than guessing one value for all (rev-vdW-DF2 was 50% off, and misses). The worst was four times too high, in a perfect layer that left its fragments no free site, and 3 more layers gave no value. The 10 chances that a precursor reacts at a collision were 4.2 decades off, too high in 8, which misses, and is no better than guessing one value for all (rev-vdW-DF2 was 4.0 decades off, too high in 8, and misses). About half of those references are our estimates from the dose that saturates a face, whereas the calculation is for its best site. The 12 chances that H₂ or CH₄ reacts at a collision with a metal were 1.6 decades off, too high in 12, which passes (rev-vdW-DF2 was 1.0 decades off, too high in 10, and passes). The 43 full layers' densities were 27% off, which misses. On metals the outcome was right for 42 of 43 molecules that react on heating, and 18 of 27 that leave whole, which misses. Another 5 of its slowest cases hadn't ended. No rate was checked for a precursor of Mo, Ru or Hf, on a native oxide, or for any precursor on a layer.", "The layer is one packing in a small periodic cell, on an ideal slab, and a missing molecule repeats in every cell. A real layer has a range of gaps, and boundaries and dirt, and can spread aside to make room. A co-reactant can also change it, as by hydrolysing a silane's remaining ligands. So these numbers don't say whether a real film grows. No barrier in a layer has been checked against a measurement.", "Forty cases on layers were searched again, from another seed and with twice the effort. In r²SCAN+rVV10, 76 bound states moved by 0.06 eV on average (5% of the binding), and three were lower by 0.2 to 0.9 eV. 126 reactions' tops moved by 0.15 eV (13% of their mean distance from the gas's level): 12 were lower by 0.2 to 1.3 eV, and 14 higher by 0.2 to 1.0. So the fastest rate at 250 °C moved over a hundredfold on 17 of 75 faces. Both searches share their potentials and their rules for sites, and can miss the same path.", "Outside the rates, energies are electronic ones, extrapolated to no smearing, with no zero-point, thermal or entropy terms and no spin–orbit coupling. They hold for this slab and coverage, and the slab's size wasn't varied for this case.", "These are calculated steps on ideal slabs, and no forecast of whether or where a film grows, even where the methods agree. A rule that we built on such steps called 22 of 50 published cases of selective deposition rightly (44%), where always saying “no selectivity” gets 25.", "The Al₂O₃ slab isn't in its lowest form. The values here count from the slab as it was prepared, unless they say otherwise."], "doubts": ["This is one patch of 1.1 nm² of one glass, whose sites differ from each other and from other patches'."], "on_the_full_layer": {"doubts": ["Some of these results are doubtful; see the notes after them."], "the_layer_alone": {"room_above_the_roomiest_site_Å": 3.0, "gap_eV": {"r²SCAN+rVV10": 4.66, "HSE06-D3(BJ)": 5.71}, "band_edges_from_the_vacuum_eV": {"r²SCAN+rVV10": {"highest_filled": -6.84, "lowest_empty": -2.18}, "HSE06-D3(BJ)": {"highest_filled": -7.68, "lowest_empty": -1.97}}, "dipole_e_Å": -0.29}, "binding": {"value": {"quantity": "adsorption energy of the whole precursor, which is negative where it binds", "eV": {"r²SCAN+rVV10": -0.83, "HSE06-D3(BJ)": -1.05, "optB88-vdW": -1.07, "rev-vdW-DF2": -0.71}, "agreement": "The slab's 4 methods with dispersion agree on the sign, and span 0.36 eV, or 43% of r²SCAN+rVV10's value."}, "held_by": "hydrogen bonding of its Cl to the face's H", "shortest_distances_Å": {"its Cl to the face's H": 2.47}, "height_of_its_Mo_above_the_undisturbed_layer's_highest_heavy_atom_Å": -1.9, "bader_charge_of_the_bound_molecule_e": -0.01}, "reactions": [{"sort": "scission of its Mo–Cl bond", "equation": "MoCl₅ → MoCl₄* + Cl*"}, {"sort": "exchange of its Cl with the face's O–H", "equation": "O–H* + MoCl₅ → O–MoCl₄* + HCl"}, {"sort": "an attack across the Si–O bond that anchors the inhibitor", "equation": "O–[C₃H₇Cl₂Si]* + MoCl₅ → O–MoCl₄* + [C₃H₇Cl₂Si]Cl"}], "rates": {"celsius": [250, 400, 550], "gas_pressure_Pa": 10, "log10_collisions_with_a_site_per_second": [4.1, 4.1, 4.0], "the_whole_molecule": {"vibrations": "estimated", "entropy_of_adsorption_J_per_mol_K_at_400_C_and_1_bar": -166, "desorption": {"log10_prefactor_per_second_at_400_C": 16.5, "arrhenius_activation_energy_eV_at_400_C": {"r²SCAN+rVV10": 0.68, "rev-vdW-DF2": 0.57, "optB88-vdW": 0.92, "HSE06-D3(BJ)": 0.9}, "log10_rate_constant_per_second": {"r²SCAN+rVV10": [9.9, 11.4, 12.3], "rev-vdW-DF2": [11.0, 12.3, 13.1], "optB88-vdW": [7.6, 9.6, 10.9], "HSE06-D3(BJ)": [7.8, 9.8, 11.0], "spread": [3.4, 2.7, 2.2]}}, "log10_share_of_sites_taken_if_it_did_not_react": {"r²SCAN+rVV10": [-5.8, -7.3, -8.3], "rev-vdW-DF2": [-6.9, -8.2, -9.0], "optB88-vdW": [-3.5, -5.5, -6.8], "HSE06-D3(BJ)": [-3.7, -5.7, -7.0], "spread": [3.4, 2.7, 2.2]}}, "reactions": [{"equation": "MoCl₅ → MoCl₄* + Cl*"}, {"equation": "O–H* + MoCl₅ → O–MoCl₄* + HCl"}, {"equation": "O–[C₃H₇Cl₂Si]* + MoCl₅ → O–MoCl₄* + [C₃H₇Cl₂Si]Cl, where the inhibitor's group is in square brackets", "vibrations": "calculated and estimated", "over_its_transition_state_from_the_bound_molecule": {"log10_prefactor_per_second_at_400_C": 10.6, "log10_rate_constant_per_second": {"r²SCAN+rVV10": [-4.9, -1.5, 0.7], "rev-vdW-DF2": [-4.8, -1.3, 0.8], "optB88-vdW": [-5.7, -2.1, 0.2], "HSE06-D3(BJ)": [-4.9, -1.4, 0.8], "spread": [0.9, 0.8, 0.6]}}, "log10_rate_per_site_per_second_if_it_were_the_only_reaction": {"r²SCAN+rVV10": [-10.7, -8.8, -7.6], "rev-vdW-DF2": [-11.7, -9.6, -8.2], "optB88-vdW": [-9.2, -7.6, -6.6], "HSE06-D3(BJ)": [-8.6, -7.2, -6.2], "spread": [3.1, 2.4, 2.0]}}]}, "notes_on_the_results": {"doubts": ["D3's coefficients for Mo switch near these structures, by a step of about 0.13 eV for each such atom, so HSE06-D3(BJ)'s values are less sure."]}}, "on_the_layer_with_one_molecule_missing": {"the_layer_alone": {"room_above_the_roomiest_site_Å": 4.0, "gap_eV": {"r²SCAN+rVV10": 4.63, "HSE06-D3(BJ)": 5.68}, "band_edges_from_the_vacuum_eV": {"r²SCAN+rVV10": {"highest_filled": -6.61, "lowest_empty": -1.98}, "HSE06-D3(BJ)": {"highest_filled": -7.45, "lowest_empty": -1.77}}, "dipole_e_Å": -0.16}, "binding": {"value": {"quantity": "adsorption energy of the whole precursor, which is negative where it binds", "eV": {"r²SCAN+rVV10": -1.38, "HSE06-D3(BJ)": -1.54, "optB88-vdW": -1.44, "rev-vdW-DF2": -1.16}, "agreement": "The slab's 4 methods with dispersion agree on the sign, and span 0.38 eV, or 28% of r²SCAN+rVV10's value."}, "held_by": "bonding of its Mo to the face's O and hydrogen bonding of its Cl to the face's H", "shortest_distances_Å": {"its Cl to the face's H": 2.31, "its Mo to the face's O": 2.17}, "height_of_its_Mo_above_the_undisturbed_layer's_highest_heavy_atom_Å": -1.7, "bader_charge_of_the_bound_molecule_e": -0.16}, "reactions": [{"sort": "scission of its Mo–Cl bond", "equation": "MoCl₅ → MoCl₄* + Cl*", "outcome": "DFT converged a saddle, which in the learned potential leads from the whole precursor to the products. On the way in between the inhibitors, the potential found no hump that lay above both its own top of the reaction and a level 1.1 eV under the gas.", "values": [{"quantity": "energy of the saddle, from the layer and the gas apart", "eV": {"r²SCAN+rVV10": -0.18, "HSE06-D3(BJ)": -0.3, "optB88-vdW": -0.25, "rev-vdW-DF2": 0.0}, "agreement": "The slab's 4 methods with dispersion span 0.30 eV, or 167% of r²SCAN+rVV10's value."}, {"quantity": "barrier, from the bound precursor to the saddle", "eV": {"r²SCAN+rVV10": 1.2, "HSE06-D3(BJ)": 1.24, "optB88-vdW": 1.19, "rev-vdW-DF2": 1.15}, "agreement": "The slab's 4 methods with dispersion span 0.09 eV, or 8% of r²SCAN+rVV10's value."}, {"quantity": "that top less the same reaction's on the clean face, each from its own reactants apart, in its own cell and at its own best site, which needn't be the same one", "eV": {"r²SCAN+rVV10": 0.99, "HSE06-D3(BJ)": 0.97, "optB88-vdW": 0.84, "rev-vdW-DF2": 0.91}, "agreement": "The slab's 4 methods with dispersion agree on the sign, and span 0.15 eV, or 15% of r²SCAN+rVV10's value."}, {"quantity": "reaction energy with all the products on the surface, from the layer and the gas apart", "eV": {"r²SCAN+rVV10": -0.62, "HSE06-D3(BJ)": -0.76, "optB88-vdW": -0.73, "rev-vdW-DF2": -0.46}, "agreement": "The slab's 4 methods with dispersion agree on the sign, and span 0.30 eV, or 48% of r²SCAN+rVV10's value."}], "states": [{"state": "the reaction's top", "energy_eV": -0.18, "lengths_Å": {"Mo136–O103": 2.07, "Cl138–Al89": 2.46, "Mo136–Cl138": 2.93}, "height_of_its_Mo_above_the_undisturbed_layer's_highest_heavy_atom_Å": -1.8, "bonded_neighbours_Å": {"Al89": "O90 1.80, O81 1.88, O71 1.90, O78 1.92, O56 2.22, Cl138 2.46", "O103": "H104 1.01, Al84 1.87, Mo136 2.07", "Mo136": "O103 2.07, Cl140 2.22, Cl139 2.27, Cl141 2.31, Cl137 2.31, Cl138 2.93", "Cl138": "Al89 2.46, Mo136 2.93"}, "bader_charges_e": {"Al89": 2.59, "O103": -1.35, "Mo136": 2.12, "Cl138": -0.7}, "moments_muB": {"cell": 1.0, "Mo136": 0.85}, "gap_eV": {"r²SCAN+rVV10": 0.95, "HSE06-D3(BJ)": 2.09}, "dipole_e_Å": -0.36}, {"state": "the products on the surface", "energy_eV": -0.62, "lengths_Å": {"Mo136–O103": 2.05, "Cl138–Al89": 2.23, "Mo136–Cl138": 4.45}, "height_of_its_Mo_above_the_undisturbed_layer's_highest_heavy_atom_Å": -1.8, "bonded_neighbours_Å": {"Al89": "O90 1.80, O81 1.88, O71 1.95, O78 1.97, Cl138 2.23", "O103": "H104 1.00, Al84 1.87, Mo136 2.05", "Mo136": "O103 2.05, Cl140 2.14, Cl139 2.25, Cl141 2.27, Cl137 2.28", "Cl138": "Al89 2.23"}, "bader_charges_e": {"Al89": 2.58, "O103": -1.33, "Mo136": 2.12, "Cl138": -0.79}, "moments_muB": {"cell": 1.0, "Mo136": 0.83}, "gap_eV": {"r²SCAN+rVV10": 0.78, "HSE06-D3(BJ)": 1.64}, "dipole_e_Å": -0.08}]}, {"sort": "exchange of its Cl with the face's O–H", "equation": "O–H* + MoCl₅ → O–MoCl₄* + HCl"}, {"sort": "an attack across the Si–O bond that anchors the inhibitor", "equation": "O–[C₃H₇Cl₂Si]* + MoCl₅ → O–MoCl₄* + [C₃H₇Cl₂Si]Cl", "outcome": "DFT converged a saddle. On the way in between the inhibitors, the potential found no hump that lay above both its own top of the reaction and a level 1.1 eV under the gas.", "doubts": ["Some of these results are doubtful; see the notes after them."], "values": [{"quantity": "energy of the saddle, from the layer and the gas apart", "eV": {"r²SCAN+rVV10": 0.27, "HSE06-D3(BJ)": 0.14, "optB88-vdW": 0.14, "rev-vdW-DF2": 0.37}, "agreement": "The slab's 4 methods with dispersion agree on the sign, and span 0.23 eV, or 85% of r²SCAN+rVV10's value."}, {"quantity": "barrier, from the bound precursor to the saddle", "eV": {"r²SCAN+rVV10": 1.64, "HSE06-D3(BJ)": 1.68, "optB88-vdW": 1.58, "rev-vdW-DF2": 1.52}, "agreement": "The slab's 4 methods with dispersion span 0.16 eV, or 10% of r²SCAN+rVV10's value."}, {"quantity": "reaction energy with all the products on the surface, from the layer and the gas apart", "eV": {"r²SCAN+rVV10": -0.59, "HSE06-D3(BJ)": -0.83, "optB88-vdW": -0.73, "rev-vdW-DF2": -0.46}, "agreement": "The slab's 4 methods with dispersion agree on the sign, and span 0.37 eV, or 63% of r²SCAN+rVV10's value."}, {"quantity": "reaction energy with its last product in the gas, from the layer and the gas apart", "eV": {"r²SCAN+rVV10": -0.27, "HSE06-D3(BJ)": -0.47, "optB88-vdW": -0.15, "rev-vdW-DF2": -0.23}, "agreement": "The slab's 4 methods with dispersion agree on the sign, and span 0.32 eV, or 119% of r²SCAN+rVV10's value."}], "states": [{"state": "the reaction's top", "energy_eV": 0.27, "lengths_Å": {"Si110–Cl137": 2.12, "Mo136–O106": 1.89, "Si110–O106": 2.15, "Mo136–Cl137": 2.6}, "height_of_its_Mo_above_the_undisturbed_layer's_highest_heavy_atom_Å": -2.7, "bonded_neighbours_Å": {"O106": "Al75 1.84, Mo136 1.89, Si110 2.15", "Si110": "C113 1.84, Cl121 2.09, Cl137 2.12, Cl122 2.12, O106 2.15", "Mo136": "O106 1.89, O90 2.25, Cl139 2.32, Cl141 2.35, Cl138 2.42, Cl140 2.50, Cl137 2.60", "Cl137": "Si110 2.12, Mo136 2.60"}, "bader_charges_e": {"O106": -1.27, "Si110": 2.94, "Mo136": 2.24, "Cl137": -0.65}, "moments_muB": {"cell": 1.0, "Mo136": 0.82}, "gap_eV": {"r²SCAN+rVV10": 0.98, "HSE06-D3(BJ)": 2.18}, "dipole_e_Å": -1.0}, {"state": "the products on the surface", "energy_eV": -0.59, "lengths_Å": {"Si110–Cl137": 2.09, "Mo136–O106": 1.77, "Si110–O106": 3.44, "Mo136–Cl137": 2.75}, "height_of_its_Mo_above_the_undisturbed_layer's_highest_heavy_atom_Å": -2.0, "bonded_neighbours_Å": {"O106": "Mo136 1.77, Al75 1.85", "Si110": "C113 1.84, Cl121 2.02, Cl122 2.06, Cl137 2.09", "Mo136": "O106 1.77, Cl140 2.29, Cl141 2.32, Cl139 2.33, Cl138 2.41, Cl137 2.75", "Cl137": "Si110 2.09, Mo136 2.75"}, "bader_charges_e": {"O106": -1.11, "Si110": 2.95, "Mo136": 2.25, "Cl137": -0.73}, "moments_muB": {"cell": 1.0, "Mo136": 0.79, "Cl139": 0.11}, "gap_eV": {"r²SCAN+rVV10": 1.29, "HSE06-D3(BJ)": 2.48}, "dipole_e_Å": -0.79}, {"state": "the surface without what leaves", "energy_eV": -0.27, "lengths_Å": {"Mo136–O106": 1.74}, "height_of_its_Mo_above_the_undisturbed_layer's_highest_heavy_atom_Å": -2.1, "bonded_neighbours_Å": {"O106": "Mo136 1.74, Al75 1.83", "Mo136": "O106 1.74, Cl141 2.25, Cl140 2.27, Cl139 2.36, Cl138 2.37"}, "bader_charges_e": {"O106": -1.1, "Mo136": 2.23}, "moments_muB": {"cell": 1.0, "Mo136": 0.79}, "gap_eV": {"r²SCAN+rVV10": 1.24, "HSE06-D3(BJ)": 2.49}, "dipole_e_Å": -1.03}], "notes_on_the_results": {"doubts": ["Its saddle wasn't followed down to the reactants and the products."]}}], "rates": {"celsius": [250, 400, 550], "gas_pressure_Pa": 10, "log10_collisions_with_a_site_per_second": [4.1, 4.1, 4.0], "the_whole_molecule": {"vibrations": "estimated", "entropy_of_adsorption_J_per_mol_K_at_400_C_and_1_bar": -201, "desorption": {"log10_prefactor_per_second_at_400_C": 18.4, "arrhenius_activation_energy_eV_at_400_C": {"r²SCAN+rVV10": 1.37, "rev-vdW-DF2": 1.15, "optB88-vdW": 1.43, "HSE06-D3(BJ)": 1.54}, "log10_rate_constant_per_second": {"r²SCAN+rVV10": [5.1, 8.1, 10.0], "rev-vdW-DF2": [7.2, 9.7, 11.3], "optB88-vdW": [4.5, 7.6, 9.6], "HSE06-D3(BJ)": [3.5, 6.9, 8.9], "spread": [3.7, 2.8, 2.4]}}, "log10_share_of_sites_taken_if_it_did_not_react": {"r²SCAN+rVV10": [-1.0, -4.0, -5.9], "rev-vdW-DF2": [-3.1, -5.7, -7.3], "optB88-vdW": [-0.5, -3.6, -5.5], "HSE06-D3(BJ)": [-0.1, -2.8, -4.9], "spread": [3.0, 2.9, 2.4]}}, "reactions": [{"equation": "MoCl₅ → MoCl₄* + Cl*", "note": "By r²SCAN+rVV10 at 250 °C its product mostly falls back, so its rate rests on the assumed further step, and would be higher if that is quicker.", "vibrations": "from the clean face and estimated", "over_its_transition_state_from_the_bound_molecule": {"log10_prefactor_per_second_at_400_C": 14.2, "log10_rate_constant_per_second": {"r²SCAN+rVV10": [0.8, 3.8, 5.7], "rev-vdW-DF2": [1.2, 4.1, 5.9], "optB88-vdW": [0.9, 3.8, 5.7], "HSE06-D3(BJ)": [0.4, 3.4, 5.4], "spread": [0.8, 0.7, 0.5]}}, "log10_rate_per_site_per_second_if_it_were_the_only_reaction": {"r²SCAN+rVV10": [-9.2, -10.2, -10.8], "rev-vdW-DF2": [-10.7, -11.4, -11.8], "optB88-vdW": [-8.3, -9.4, -10.2], "HSE06-D3(BJ)": [-8.6, -9.2, -10.0], "spread": [2.4, 2.2, 1.8]}}, {"equation": "O–H* + MoCl₅ → O–MoCl₄* + HCl"}, {"equation": "O–[C₃H₇Cl₂Si]* + MoCl₅ → O–MoCl₄* + [C₃H₇Cl₂Si]Cl, where the inhibitor's group is in square brackets", "vibrations": "estimated", "over_its_transition_state_from_the_bound_molecule": {"log10_prefactor_per_second_at_400_C": 13.2, "log10_rate_constant_per_second": {"r²SCAN+rVV10": [-3.2, 0.5, 2.8], "rev-vdW-DF2": [-2.0, 1.4, 3.5], "optB88-vdW": [-2.5, 1.0, 3.2], "HSE06-D3(BJ)": [-3.5, 0.2, 2.6], "spread": [1.5, 1.2, 0.9]}}, "log10_rate_per_site_per_second_if_it_were_the_only_reaction": {"r²SCAN+rVV10": [-4.2, -3.5, -3.1], "rev-vdW-DF2": [-5.1, -4.3, -3.7], "optB88-vdW": [-3.1, -2.6, -2.3], "HSE06-D3(BJ)": [-3.6, -2.6, -2.3], "spread": [2.0, 1.7, 1.4]}}]}}, "run_times": ["annealing of the layer with the learned potential PET-MAD and D3(BJ), 2 runs (135 to 147 atoms): 461 to 1,054 s each on 16 vCPUs (AMD EPYC).", "search for the precursor's poses on the layer with the learned potential PET-MAD and D3(BJ), 2 runs (141 to 153 atoms): 872 to 1,219 s each on 16 vCPUs (AMD EPYC).", "search for the precursor's reaction in the layer with the learned potential PET-MAD and D3(BJ), 6 runs (141 to 153 atoms): 2,093 to 4,321 s each on 16 vCPUs (AMD EPYC).", "r²SCAN+rVV10 relaxation of a molecule in the DFT code, with the learned potential PET-MAD choosing the steps, 4 runs (2 to 14 atoms): 15 to 104 s each on 8 vCPUs (AMD EPYC, Intel Xeon).", "r²SCAN+rVV10 single point of a molecule in the DFT code, with a search for lower electronic states, 4 runs (2 to 14 atoms): 16 to 123 s each on 8 vCPUs (AMD EPYC, Intel Xeon).", "r²SCAN+rVV10 relaxation, with the learned potential PET-MAD choosing the steps, 25 runs (127 to 153 atoms): 31 to 558 s each on 16 vCPUs (AMD EPYC, Intel Xeon).", "anneals by molecular dynamics, and relaxations with a learned potential, and not DFT, 10 runs (141 to 153 atoms): 61 to 130 s each on one shared H100.", "r²SCAN+rVV10 single point, with a search for lower electronic states, 20 runs (127 to 153 atoms): 45 to 576 s each on 16 vCPUs (AMD EPYC, Intel Xeon).", "r²SCAN+rVV10 search for a saddle in the DFT code, with the learned potential PET-MAD choosing the steps, 8 runs (141 to 153 atoms): 166 to 2,148 s each on 16 vCPUs (AMD EPYC, Intel Xeon).", "rev-vdW-DF2 single point, with a search for lower electronic states, 2 runs (135 to 147 atoms): 78 to 127 s each on 16 vCPUs (Intel Xeon).", "optB88-vdW single point, with a search for lower electronic states, 2 runs (135 to 147 atoms): 40 to 52 s each on 16 vCPUs (AMD EPYC, Intel Xeon).", "HSE06-D3(BJ) single point, with a search for lower electronic states, 2 runs (135 to 147 atoms): 150 to 197 s each on 16 vCPUs (AMD EPYC).", "rev-vdW-DF2 single point of a molecule in the DFT code, with a search for lower electronic states, 4 runs (2 to 14 atoms): 15 to 94 s each on 8 vCPUs (AMD EPYC, Intel Xeon).", "optB88-vdW single point of a molecule in the DFT code, with a search for lower electronic states, 4 runs (2 to 14 atoms): 11 to 98 s each on 8 vCPUs (AMD EPYC, Intel Xeon).", "HSE06-D3(BJ) single point of a molecule in the DFT code, with a search for lower electronic states (6 atoms): 16 s on one H200.", "HSE06-D3(BJ) single point of a molecule in the DFT code, with a search for lower electronic states, 2 runs (2 to 14 atoms): 14 to 129 s each on 8 vCPUs (AMD EPYC, Intel Xeon).", "rev-vdW-DF2 single points on 9 structures in the DFT code, with a search for lower electronic states, 2 runs (141 to 153 atoms): 675 to 2,125 s each on 16 vCPUs (AMD EPYC, Intel Xeon).", "optB88-vdW single points on 9 structures in the DFT code, with a search for lower electronic states, 2 runs (141 to 153 atoms): 685 to 727 s each on 16 vCPUs (AMD EPYC).", "HSE06-D3(BJ) single points on 9 structures in the DFT code, with a search for lower electronic states, 2 runs (141 to 153 atoms): 2,234 to 2,472 s each on 16 vCPUs (AMD EPYC).", "r²SCAN+rVV10 force constants by finite differences in the DFT code, 6 runs (135 to 153 atoms): 93 to 2,851 s each on 16 vCPUs (AMD EPYC, Intel Xeon).", "r²SCAN+rVV10 force constants by finite differences in the DFT code (6 atoms): 446 s on 8 vCPUs (AMD EPYC).", "HSE06-D3(BJ) single point of a molecule in the DFT code, with a search for lower electronic states (14 atoms): 30 s on 16 vCPUs (AMD EPYC)."]}